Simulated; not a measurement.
{"compound": "Fe(C5H7O3)3", "formula": "C15H21FeO9", "g_per_mol": 401.2, "ligands_with_charges_guessed_from_their_bond_lengths": {"C5H7O3": "COC(=O)C=C(C)[O-], bound by 2 O in the start"}, "crystal": "This packing is hypothetical. The start is the measured structure of Al(C5H7O3)3 (at 293 K, Neelgund et al., 2009, doi:10.1107/S1600536809049812; COD 2224525), with its Al replaced by Fe. A real crystal of the compound, if there is one, may pack or join in another way, which would probably make it less volatile. As it's used here, it's in P-1 and is made of molecules, with 2 C15H21FeO9 in a primitive cell.", "method": "Plane-wave PAW DFT in VASP 6.6.1, at 520 eV, without spin–orbit coupling. rev-vdW-DF2 relaxed the crystal, with its cell and in its starting symmetry unless a mode at Γ proved clearly unstable, and the free molecule. r²SCAN-D4, r²SCAN+rVV10 and, in all but the dearest crystals, PBE0-D4 are single points on those structures. The compound is taken to stay this crystal and to evaporate whole: melting, other crystal forms, the loss of a ligand and decomposition weren't calculated, so a value doesn't show that it can be sublimed. Each molecule is in a cube that keeps it over 9 Å from its images, with a dipole correction. The crystal's k-mesh is 3×2×1 for its energies, in a primitive cell of 6.3×10.1×14.7 Å. PBE0's exact exchange is cut off at 7 Å in both phases. No larger or smaller molecule was tried in the vapour. Every method shares rev-vdW-DF2's harmonic vibrations. The crystal has no thermal expansion or disorder, which overstates the entropy of sublimation and the pressure. The gas is ideal, with one conformer and any mirror image. Above its melting point the real pressure is the liquid's, which is lower. The vibrations come from finite differences, of 0.007 Å in the gas and 0.007 Å in the crystal, in a cell of 184 atoms at one k-point, with Phonopy and no dipole–dipole correction. Imaginary modes count as real, and none as under 8 cm⁻¹. By our own approximation, each group that can turn has a weak further spring, so that its entropy tends to a free rotor's and doesn't grow without limit.", "known_errors": ["In a check against measurements, rev-vdW-DF2 met our marks for enthalpies and temperatures, but missed our mark for changes between like compounds. They're mostly halides, carbonyls, cyclopentadienyls and β-diketonates, with no amide or alkoxide. Some vibrations, single points and gases' shapes were redone after its first scores.", "On 69 measured crystals the enthalpy's mean error was 13% in rev-vdW-DF2, 13% in r²SCAN-D4, 19% in r²SCAN+rVV10 and 11% in PBE0-D4, with biases of +8%, +3%, +17% and +3%. Part of that is the measurements', as two of one compound differ by 13% on average, in the 39 that have several. In rev-vdW-DF2 the change between 92 like pairs was off by 14 kJ/mol (81% of its mean size), with the right sign in 40 of the 53 changes of 10 kJ/mol or more.", "On 29, the kelvins at which a measured pressure is reached were off by 8%, 12%, 8% and 12%, in that order of methods, and the pressures by a mean 1.0, 1.6, 1.0 and 1.7 powers of ten. For the 16 metal-organics, hypothetical packings included, log10 of the calculated pressure over the measured one averaged +1.2, +1.9, +0.1 and +2.4, and 9 M(acac)3's entropies of sublimation were 12 to 20% too high, which r²SCAN+rVV10's high enthalpies offset.", "Hypothetical packings were off by 24% in 25 enthalpies and 15% in 6 temperatures, in rev-vdW-DF2. The worst temperature, ZrBr4's, was off by -44%.", "A second DFT program, our DFT code, repeated 44 early crystals' static energies on the same structures. It differed by a mean 1.5% in r²SCAN+rVV10, but was always lower in rev-vdW-DF2: by 4 to 7% for compounds with carbon, and by up to 18% for halides.", "In small crystals, 680 eV (six tested) or finer grids (five) moved the static energies by 0.6% at most. Another 3 Å on the least vacuum and the mesh's least repeat (eleven) moved them by up to 0.3%, or 2% in SbI3. A larger cell for the vibrations moved six crystals' entropies by up to 1.6%, and their lowest optical modes by up to 7%, but in 39 whose first cell had forces of over 0.04 eV/Å it moved the entropy by up to 6%, and in 17 of those a low mode by 10 to 58%. ", "For a random 30 early molecules of over 35 atoms, a longer search of the gas's shapes, from another seed, gained at most 0.6 kJ/mol (0.3% of the static energy). "], "spin": {"net_unpaired_electrons": "5", "about": "The lowest that was found in r²SCAN, for the molecule relaxed in each of its lower spins. It's held in both phases, with the crystal's molecules parallel.", "others_in_kJ_per_mol_above_it": {"1": 46, "3": 76}}, "sublimation": [{"change": "Fe(C5H7O3)3, crystal → Fe(C5H7O3)3, gas", "static_energy_kJ_per_mol": {"rev-vdW-DF2": 141.3, "r²SCAN-D4": 133.0, "r²SCAN+rVV10": 149.2, "PBE0-D4": 130.6, "range": "18.6 kJ/mol, 13% of their mean size"}, "enthalpy_at_298_K_kJ_per_mol": {"rev-vdW-DF2": 136.7, "r²SCAN-D4": 128.4, "r²SCAN+rVV10": 144.6, "PBE0-D4": 126.0, "range": "18.6 kJ/mol, 14% of their mean size"}, "entropy_at_298_K_and_1_bar_J_per_mol_K": 276, "zero_point_change_kJ_per_mol": -4.9}], "vapour_pressure_over_the_crystal": {"°C": [25, 100, 150, 200], "log10_Pa": {"r²SCAN-D4": [-3.1, 1.4, 3.5, 5.2], "r²SCAN+rVV10": [-5.9, -0.8, 1.5, 3.4], "PBE0-D4": [-2.7, 1.8, 3.8, 5.4]}, "K_at_which_it_is_133_Pa_(1_Torr)": {"rev-vdW-DF2": 414, "r²SCAN-D4": 388, "r²SCAN+rVV10": 438, "PBE0-D4": 381, "range": "57 K, 14% of their mean size"}}, "parts_of_the_first_static_energy_kJ_per_mol": {"parting_the_rigid_molecules_in_rev-vdW-DF2": 148.5, "their_relaxing_in_the_gas_in_rev-vdW-DF2": -7.1, "the_D4_term_of_r²SCAN-D4": 76.0, "the_D4_term_of_PBE0-D4": 125.1}, "in_rev-vdW-DF2": {"mean_bonds_Å": {"relaxed_crystal": {"Fe–O": 2.019}, "gas": {"Fe–O": 2.025}}, "crystal": {"density_g_per_cm3": 1.453, "short_contacts_between_molecules_Å": {"O···H": 2.42, "C···H": 2.86, "C···C": 3.43, "Fe···C": 4.26}, "lowest_optical_modes_at_Γ_cm-1": "26 34 37 45 46 49 53 55 58 61 64 66", "space_group": "P-1", "hall_symbol": "-P 1", "cell_Å_and_degrees": [6.288, 10.121, 14.676, 91.93, 94.055, 99.816], "fractional_sites": "Fe 0.6032 0.3671 0.2627; O 0.0934 0.7104 0.2819; O 0.7792 0.0547 0.4179; O 0.9170 0.1975 0.0549; O 0.8585 0.5199 0.2994; O 0.7714 0.2354 0.3320; O 0.7775 0.3297 0.1530; O 0.4700 0.4993 0.1942; O 0.4611 0.3858 0.3754; O 0.3875 0.2087 0.2163; C 0.9013 0.6291 0.2599; C 0.6909 0.1635 0.3939; C 0.7626 0.2170 0.1112; C 0.7656 0.6798 0.1928; C 0.5151 0.1845 0.4452; C 0.5932 0.1051 0.1140; C 0.5590 0.6130 0.1639; C 0.4137 0.2955 0.4353; C 0.4129 0.1081 0.1635; C 0.2388 0.6623 0.3494; C 0.9447 0.0203 0.3617; C 0.0936 0.3092 0.0499; C 0.4206 0.6704 0.0930; C 0.2421 0.3211 0.4965; C 0.2313 0.9897 0.1580; H 0.8277 0.7758 0.1646; H 0.4642 0.1129 0.4965; H 0.6022 0.0160 0.0715; H 0.3901 0.7349 0.3510; H 0.2648 0.5613 0.3295; H 0.1723 0.6618 0.4167; H 0.8664 0.9693 0.2975; H 0.0274 0.9520 0.4019; H 0.0591 0.1098 0.3463; H 0.2184 0.2664 0.0164; H 0.1555 0.3513 0.1183; H 0.0388 0.3870 0.0080; H 0.2619 0.6751 0.1191; H 0.3918 0.6033 0.0308; H 0.4954 0.7710 0.0744; H 0.1005 0.3420 0.4543; H 0.3040 0.4114 0.5412; H 0.1933 0.2359 0.5395; H 0.2423 0.9318 0.2200; H 0.2338 0.9226 0.0979; H 0.0759 0.0262 0.1554"}, "gas": {"Fe(C5H7O3)3": {"search": "The learned potential OrbMol-v2 relaxed 32 shaken starts, with any groups turned, and no other isomer tried. DFT relaxed the shape that it has in the crystal's start, and the potential's lowest. They ended within 0.3 kJ/mol.", "ligand_atoms_at_bonding_distance": "Fe has 6 O", "dipole_D_in_r²SCAN": 2.43, "symmetry_within_0.3_Å": {"symmetry_number": 1, "is_chiral": true}, "lowest_modes_cm-1": "23 27 31 32 37 41 88 89 90 101 109 118", "structure_Å": "Fe -0.149 0.161 0.628; O 3.431 -2.026 1.003; O -2.636 -1.853 -2.126; O 1.521 1.543 -3.014; O 1.307 -1.294 0.816; O -0.908 -1.068 -0.906; O 1.097 0.862 -0.906; O 0.840 1.157 1.980; O -1.506 -0.649 1.768; O -1.406 1.572 0.037; C 2.481 -1.082 1.226; C -2.116 -1.425 -0.945; C 0.686 1.446 -1.945; C 2.944 0.057 1.933; C -3.038 -1.446 0.135; C -0.581 2.053 -2.140; C 2.097 1.097 2.294; C -2.681 -1.081 1.426; C -1.539 2.109 -1.133; C 2.991 -3.198 0.283; C -1.738 -1.811 -3.256; C 2.818 0.931 -2.851; C 2.607 2.255 3.109; C -3.677 -1.176 2.551; C -2.842 2.829 -1.361; H 3.989 0.077 2.235; H -4.045 -1.805 -0.067; H -0.769 2.537 -3.096; H 3.888 -3.816 0.169; H 2.581 -2.917 -0.697; H 2.219 -3.733 0.853; H -1.376 -0.785 -3.420; H -2.334 -2.154 -4.108; H -0.878 -2.475 -3.091; H 3.332 1.090 -3.804; H 2.712 -0.143 -2.638; H 3.369 1.406 -2.027; H 2.012 2.340 4.031; H 2.462 3.188 2.544; H 3.668 2.145 3.367; H -3.825 -0.175 2.986; H -3.268 -1.816 3.347; H -4.643 -1.576 2.219; H -3.673 2.116 -1.242; H -2.896 3.290 -2.356; H -2.969 3.604 -0.590"}}}, "run_times": ["r²SCAN single point on a molecule, to choose its spin, in VASP, 6 runs (46 atoms): 132 to 222 s each on 16 vCPUs (AMD EPYC).", "rev-vdW-DF2 relaxation of a molecule in VASP, 4 runs (46 atoms): 1,168 to 3,993 s each on 16 vCPUs (AMD EPYC, Intel Xeon).", "rev-vdW-DF2 relaxation of a crystal and its cell in VASP (92 atoms): 2,913 s on 16 vCPUs (AMD EPYC).", "rev-vdW-DF2 force constants of a crystal by finite differences in VASP, 11 runs (184 atoms): 4,796 to 9,855 s each on 16 vCPUs (AMD EPYC, Intel Xeon).", "phonons and free energies from the force constants, in Phonopy (92 atoms): 4 s on 4 vCPUs (Intel Xeon).", "single points on a crystal, up to r²SCAN+rVV10, in VASP (92 atoms): 930 s on 16 vCPUs (AMD EPYC).", "single points on a crystal, up to PBE0, in VASP (92 atoms): 6,037 s on 32 vCPUs (Intel Xeon).", "rev-vdW-DF2 single point on a molecule in its crystal's shape, in VASP (46 atoms): 3,131 s on 16 vCPUs (AMD EPYC).", "a search of a molecule's shapes, with the learned potential OrbMol-v2 (46 atoms): 99 s on 8 vCPUs (Intel Xeon).", "rev-vdW-DF2 force constants of a molecule by finite differences in VASP, 7 runs (46 atoms): 4,203 to 5,602 s each on 16 vCPUs (AMD EPYC, Intel Xeon).", "single points on a molecule, up to r²SCAN+rVV10, in VASP (46 atoms): 4,856 s on 16 vCPUs (AMD EPYC).", "single points on a molecule, up to PBE0, in VASP (46 atoms): 4,158 s on 16 vCPUs (AMD EPYC)."]}